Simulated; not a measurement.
{"formula": "MgZrO3", "space_group": "R3c", "property": "phonon spectrum", "method": {"name": "harmonic phonons by finite displacements in r²SCAN", "program": "The DFT code for the forces and phonopy 4.13 for the dynamical matrices, with our own scripts for the force constants, their interpolation and the sums", "known_error": "In our tests of r²SCAN on insulators without moments, the highest optical frequency at Γ, without any longitudinal shift, was typically 1.3% from the measured one (91 crystals) and the entropy at 298 K 1.2% (62), with nine in ten within about 6 and 4%, but one soft polar mode was 30% too low. Those tests had phonopy's usual interpolation, and not this one, which hasn't been tested against measurement. It's least sure for the softest sound waves, which it can make too stiff or too soft, and so for the displacements, above all in layers, chains or molecules."}, "notes": ["The force constants are from frozen waves at 4 distinct wavevectors, on a superlattice that is at least 10 Å across.", "The LO–TO splitting is from Born charges and ε∞ found by perturbation theory with r²SCAN.", "The optical frequencies at Γ are without the shift of the longitudinal modes.", "The sums over the modes are given whether or not the crystal survives to each temperature, and leave out anharmonicity and thermal expansion.", "An instability between the calculated wavevectors could be missed, as could a weak one to a uniform strain.", "The Debye temperature is that of a Debye spectrum with the same mean frequency, and can lie far from the usual one, which rests on the sound waves.", "Wavevectors q are in the reciprocal axes of the conventional cell.", "The remaining notes are on the crystal's structure and ground state.", "The gap in r²SCAN is typically 20 to 30% too narrow, by our tests."], "caution": "The crystal's structure or ground state is in some doubt; see the notes after the results.", "structure": {"cell": {"a": 5.288, "c": 14.237}, "sites": [["Mg", "6a", 0, 0, 0], ["Zr", "6a", 0, 0, 0.2119], ["O", "18b", 0.0326, 0.3642, 0.2724]], "relaxed_in": "r²SCAN", "starting_structure": "a calculated one from the Alexandria database"}, "values": {"has_imaginary_modes": false, "highest_frequency_cm-1": 757, "optical_frequencies_at_gamma_cm-1": [199, 220, 220, 248, 255, 255, 297, 297, 306, 309, 309, 341, 362, 362, 401, 401, 421, 434, 434, 451, 510, 513, 544, 544, 569, 569, 739], "highest_longitudinal_frequency_at_gamma_cm-1": 757, "frequencies_at_zone_boundary_cm-1": {"q = (0, 1/2, 1)": [122, 133, 144, 147, 169, 212, 263, 264, 271, 275, 288, 310, 314, 320, 354, 355, 388, 396, 415, 417, 440, 455, 470, 496, 517, 527, 564, 599, 728, 729], "q = (1/2, 0, 1/2)": [137, 137, 142, 142, 182, 182, 260, 260, 294, 294, 304, 304, 327, 327, 351, 351, 384, 384, 396, 396, 446, 446, 472, 472, 540, 540, 593, 593, 737, 737], "q = (0, 0, 3/2)": [145, 145, 145, 145, 175, 175, 277, 277, 282, 282, 282, 282, 359, 359, 359, 359, 396, 396, 415, 415, 415, 415, 510, 510, 552, 552, 552, 552, 736, 736]}, "dispersion_cm-1": {"(ζ, 0, 0)": {"ζ = 0": [0, 0, 0, 199, 220, 228, 248, 255, 285, 297, 297, 306, 309, 316, 341, 362, 375, 401, 421, 428, 434, 451, 505, 510, 513, 544, 567, 569, 739, 757], "ζ = 3/4*": [107, 112, 156, 169, 185, 190, 261, 272, 275, 288, 291, 302, 327, 346, 356, 362, 373, 389, 408, 419, 444, 450, 481, 487, 528, 547, 568, 581, 734, 735], "ζ = 3/2": [122, 133, 144, 147, 169, 212, 263, 264, 271, 275, 288, 310, 314, 320, 354, 355, 388, 396, 415, 417, 440, 455, 470, 496, 517, 527, 564, 599, 728, 729]}, "(ζ, ζ, 0)": {"ζ = 0": [0, 0, 0, 199, 220, 228, 248, 255, 285, 297, 297, 306, 309, 316, 341, 362, 375, 401, 421, 428, 434, 451, 505, 510, 513, 544, 567, 569, 739, 757], "ζ = 1/3*": [129, 133, 143, 154, 174, 176, 257, 266, 277, 292, 300, 303, 329, 342, 357, 365, 374, 392, 399, 400, 442, 453, 463, 471, 525, 536, 592, 598, 728, 731], "ζ = 1/2": [122, 133, 144, 147, 169, 212, 263, 264, 271, 275, 288, 310, 314, 320, 354, 355, 388, 396, 415, 417, 440, 455, 470, 496, 517, 527, 564, 599, 728, 729]}, "(0, 0, ζ)": {"ζ = 0": [0, 0, 0, 199, 220, 220, 255, 255, 279, 297, 297, 309, 309, 341, 362, 362, 401, 401, 408, 421, 434, 434, 455, 513, 544, 544, 569, 569, 737, 739], "ζ = 3/4*": [75, 75, 118, 190, 195, 195, 267, 268, 268, 298, 298, 318, 323, 323, 366, 366, 394, 402, 402, 416, 430, 430, 482, 515, 543, 543, 564, 564, 736, 738], "ζ = 3/2": [145, 145, 145, 145, 175, 175, 277, 277, 282, 282, 282, 282, 359, 359, 359, 359, 396, 396, 415, 415, 415, 415, 510, 510, 552, 552, 552, 552, 736, 736]}}, "density_of_states": {"bin_width_cm-1": 40, "percent_of_modes": [0, 1, 3, 8, 7, 1, 10, 12, 9, 11, 6, 10, 3, 7, 6, 0, 0, 0, 7]}, "mean_frequency_cm-1": 370, "mean_frequency_by_element_cm-1": {"Mg": 321, "Zr": 228, "O": 434}, "debye_temperature_of_the_mean_frequency_K": 710, "widest_gap_cm-1": 127, "branch_groups": [{"branches": 6, "range_cm-1": [0, 228], "kinetic_energy_percent": {"Zr": 68, "O": 18, "Mg": 14}}, {"branches": 22, "range_cm-1": [248, 600], "kinetic_energy_percent": {"O": 69, "Mg": 23}}, {"branches": 2, "range_cm-1": [727, 757], "kinetic_energy_percent": {"O": 92}}], "zero_point_energy_meV_per_atom": 68.9, "vibrational_free_energy_meV_per_atom": {"50 K": 69, "100 K": 68, "200 K": 61, "298 K": 48, "600 K": -30, "1000 K": -188}, "vibrational_entropy_J_per_K_mol_atoms": {"50 K": 0.5, "100 K": 2.9, "200 K": 10.0, "298 K": 16.7, "600 K": 31.7, "1000 K": 43.8}, "isochoric_heat_capacity_J_per_K_mol_atoms": {"50 K": 1.5, "100 K": 6.1, "200 K": 14.6, "298 K": 18.9, "600 K": 23.1, "1000 K": 24.3}, "isochoric_specific_heat_at_298_K_J_per_g_K": 0.579, "mean_on_site_force_constant_N_per_m": {"Mg": 162, "Zr": 374, "O": 200}, "rms_displacement_along_one_axis_at_298_K_Å": {"Mg": 0.073, "Zr": 0.059, "O": 0.073}, "rms_displacement_along_one_axis_at_0_K_Å": {"Mg": 0.05, "Zr": 0.033, "O": 0.054}, "rms_displacement_by_axis_at_298_K_Å": {"Mg": {"c": 0.076, "perpendicular to c": 0.071}, "Zr": {"c": 0.059, "perpendicular to c": 0.059}, "O": {"c": 0.075, "perpendicular to c": 0.071}}}, "ground_state": {"method": "r²SCAN", "program": "dft", "energy_above_hull_meV_per_atom": 48, "magnetic_order": "none"}, "notes_on_the_results": {"notes": ["For the interpolation, each force constant, apart from the dipoles' part, which is summed by Ewald's method, is shared among its pair's periodic images, with weights that fall as the seventh power of their distance, and the shares are then adjusted to meet Born and Huang's conditions of rotational invariance and zero stress. That leaves the modes at the superlattice's own wavevectors as they were calculated.", "The zone's boundary is listed only where a wave doubles the cell. The softest mode there has 73% of its kinetic energy on Zr and 17% on O. Zr moves furthest.", "The dispersion's lines are in the reciprocal axes of the conventional cell, and run from Γ up to the wave that doubles the primitive cell. A point with * is interpolated, which is least sure for the lowest branches, and can make a real mode imaginary, or an imaginary one real. At ζ = 0 the longitudinal modes have their shift for that direction.", "The remaining notes are on the crystal's structure and ground state.", "Learned potentials relaxed some other structures of this formula and put them higher, and DFT didn't calculate them, so one may still be lower."]}, "run_times": {"this_property": ["r²SCAN single point, 46 runs: from 9 s (10 atoms, 128 k-points) to 33 s (20 atoms, 64 k-points) on 4 vCPUs (AMD EPYC), summing to 19 min.", "r²SCAN DFPT permittivity and Born charges with their ground state (10 atoms, 108 k-points, further k-points of its own for the field's response): 13 s on 4 vCPUs (Intel Xeon 6975P-C).", "phonopy, phonon spectrum and thermal properties from given force constants (10 atoms): 4 s on 4 vCPUs (AMD EPYC).", "phonopy, phonon spectrum and thermal properties from given force constants (10 atoms): 15 s on 1 vCPU (Intel Xeon).", "phonopy, phonon density of states from given force constants (10 atoms): 7 s on 1 vCPU (Intel Xeon).", "phonopy, phonon dispersion from given force constants (10 atoms): 1 s on 1 vCPU (Intel Xeon).", "Together these used 76 vCPU-minutes."]}}